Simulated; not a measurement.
{"film": "HfSi", "face": "HfSi(210)", "precursor": "HfCpCl3", "co_reactants": ["SiH4"], "abbreviations": {"CpH": "cyclopentadiene, C5H6", "Cp": "cyclopentadienyl, C5H5"}, "about": "A calculated cycle of thermal atomic layer deposition (ALD), in growth on one face of the film itself, so it says nothing of nucleation on another material. Its values are calculated, and use a measurement only where they say so. The precursor and the process may never have been tried, and volatility wasn't calculated. * marks an adsorbed species, (g) a gas and (s) a solid. Formulas show which atoms are joined, and no multiple bonds.", "caveat": "In rev-vdW-DF2's tests of this slab with Cl, CO and an adatom, a finer k-mesh than the energies' moved an energy of adsorption by up to 0.004 eV (0.2%), a wider cell (where the site was the same) by 0.009 eV (0.5%), and more held layers by 0.07 eV (4.1%), where the percentages are of those energies' mean size.", "series": ["Thermal ALD on HfSi(210) with SiH4, in which the metal's precursor changes", "Thermal ALD on HfSi(210) from HfCpCl3, in which the co-reactant changes", "Thermal ALD from HfCpCl3 and SiH4, in which the film or its face changes"], "conditions": "HfCpCl3 at 10 Pa for 2 s, then SiH4 at 100 Pa for 10 s, each followed by 5 s in vacuum.", "method": {"slab": "The slab was cut from the crystal at rev-vdW-DF2's lattice (a = 6.878, b = 3.778, c = 5.234 Å), and is 6.0 Å thick, with its lowest 42% of atoms held and Si outermost. In rev-vdW-DF2 it had the lowest surface energy of 39 endings of 9 low-index faces that aren't polar, each in its smallest cell, at chemical potentials midway between those of the film's equilibria with its two neighbouring solids.", "dft": "Plane-wave PAW DFT in our DFT code. Each adsorbed fragment and each step was calculated alone on a slab about 11 to 14 Å wide. Learned potentials proposed poses and paths, and rev-vdW-DF2 gave the structures and the adsorbates' harmonic vibrations. r²SCAN+rVV10, optB88-vdW and RPBE are single points on those. optB88-vdW is close kin to rev-vdW-DF2, so their agreement shows little. RPBE has no dispersion, and can leave a molecule unbound on those structures, which acts as a false barrier to its landing, so its kinetics means little for bulky precursors.", "network": "The steps were listed by rule: the loss of each ligand, the scissions of small fragments, chosen transfers of H and of ligands, and the ways to volatile products. A step outside that list may be faster. A metal complex or silane that any of our cycles doses is taken only in the pose in which it lands, even where a step makes it on the face. Some have a form that is lower by 0.2 to about 2 eV, so such a step can be far too slow. A larger ligand breaks down only by the one or two routes that a rough search with the learned potential PET-MAD found easiest, and takes H in one order. That choice matters: for one Ru precursor, adding other cycles' carbon fragments cut the growth 7 to 600 times, and the precursor's own deposition thousands of times.", "rates": "Harmonic transition-state theory, on the adsorbates' own modes less a saddle's lowest, with those under 50 cm⁻¹ raised to that, and ideal gases with their full entropy. There's no tunnelling, and equivalent paths count once. Diffusion and a molecule's landing in its adsorbed state are assumed to have no barrier. An atom joins or leaves a solid, with no barrier, as a bare adatom. On a flat face a lone one usually lies well above the solid, so the last ligand may leave more easily at a real step or island. A metal atom can also do so with one of the face's O, as at a kink, and in a further run with one halogen. Either can give etching, which may or may not be real. Where DFT's layers of a compound film's own elements, or of Al or Zn, gather into islands, atoms also pass straight between those and the solids, which can speed etching as well as growth, though a step's values are a lone adatom's. Other atoms first have to leave theirs.", "simulation": "Our own mean-field rate equations, with 15 sites a nm² and nothing fitted to measurements, ran from the clean face for up to 100 cycles. Residues can go on building up for thousands, so even a growth that isn't marked as still changing may later fall, or stop. By-products never return, one with a metal, Si or B but no C or H leaves no faster than its vapour pressure in that functional allows (where it isn't also a reactant, and the calculated solids and 100 Pa of O2 can make it up; RPBE's is often many powers of ten above the others', and can give false etching), and the face keeps its structure. In a cycle, residues stay on top and block the face, and a solid that their chemical potentials favour is only noted. The precursor was also run by itself, on the steps that all its cycles on this face share, and once more with its metal's carbides, nitrides, oxides and phosphides free to grow and one atomic layer of the film within reach. Any carbon of its own can also become graphite, with no barrier, in a third such run, and in no other. In those three its own O, and its N except on a nitride, are crowded as its other fragments are. No other solid has a surface of its own, so the model can miss the growth of an oxide that ends a real window. The cycles ended sooner only where they repeated exactly, or were very slow to integrate. Any others are marked as still changing if their deposit varied by over 5% plus 0.005 atoms a nm² in the last 30, unless they swing. A swing's mean can depend on the time steps. The metal and each calculated compound of the film's two elements can grow, with no barrier to nucleation or to mixing, though a bare metal atom reaches a compound only through its pure solid, and one atomic layer of the earlier film can react in each cycle, or in the whole of a reactant's run by itself. Many windows rest on that depth. Si or B that nothing takes up stays adsorbed, so its dose limits itself by assumption. Bare foreign adatoms that are under 1e-20 a site name no solid, unless the face also holds islands of them, or bare carbon chains.", "crowding": "A fragment's binding weakens as in DFT's layers of it, or of one with the same two or more atoms other than H, and steeply beyond the densest, which a small cell can make too sharp for a large ligand. Any other, and NH3, is raised by the layer's spreading pressure times its van der Waals footprint, and if it's volatile by at most its binding. Any attraction in DFT's layers is left out, unless single atoms gather into islands. A gas with a calculated vapour pressure counts as volatile above 1e-4 Pa, a sharp switch that can itself start or stop the growth. Only this cycle's own layers lend their curves, so another cycle on this face may crowd the same fragment differently. A molecule that may lie on top of the layer takes almost no room, so one that evaporates slowly can pile up past a layer. A metal complex's saddle is raised as its reactants are, and any other by the mean of its two sides. There are no hydrogen bonds between unlike species, so NH3 and H2O are hindered too much. In 5678 of our rev-vdW-DF2 calculations of a fragment or a saddle in a layer of another, made after this rule was chosen, the mean rise was 0.52 eV, and 0.80 eV by this rule, whose mean error was 0.50 eV (77% of the rises' mean size). 40% of those layers were of O, CO, Cl or F, and 75% on pure metals. A full layer can jam, since a step's products need their whole size in it, which can give a false lack of growth. Growth can be very sensitive to those sizes: making one residue 7% smaller cut one cycle's a hundredfold, and giving fragments that differ only in H their own sizes, in place of one, moved some onsets by over 200 K, in several functionals alike. The model also assumes that H crowds only H, that bare metal atoms crowd only each other, that a co-reactant's own O, N, halogen, Si, B, Al or Zn species crowd only each other (but for O beside a halide or oxide precursor), and that all the rest crowd each other. In DFT's layers those groups do crowd each other. The assumption stands in for a real layer's defects and for reactions on top of it, so the groups' amounts can add up to more than a real face holds. One further run has a single group. Where a layer was calculated in two cells, and its lone fragment binds more strongly in the wider one than in the narrower, that gain is left out, as is any smaller repulsion."}, "checks_against_measurements": ["This model missed our pass mark against published processes (70% of each outcome right, and temperatures within 50 K, better than guessing their median and 75% in order). So did an earlier version, whose cases guided its changes. It ran at its own doses, on flat faces, and is fitted to no case, but wasn't built blind to any. Growth counted, self-limited or not, at any temperature that the paper tried, unless one foreign solid stayed favoured. The figures are rev-vdW-DF2's. Its new cases are too few for a pass. Of 6 processes that grew the metal, it grew it in 3, but all of those are just old cases with one more dose. In 6 that grew an oxide or a nitride, it grew no metal, but nothing else either. For 7 precursors, its temperatures of decomposition were a mean 219 K from the published ones (42% of the absolute temperature; +162 K with its sign), or 120 K (23%; +40 K) if their carbon can become graphite, against 85 K for guessing their median. Many of the published ones are only upper bounds, and one is disputed. On the old cases, which are no test of the changes, it grew the metal in 19 of the 24 that did (RPBE in 4, and rev-vdW-DF2 in 2 if every adsorbate crowds every other), and wrongly in 3 of the 11 that didn't. It was off by 78 K (16%; +58 K) in 18 lowest reported temperatures of growth, against 47 K for guessing, and by 267 K (50%; +255 K) in 8 of decomposition, or 126 K (24%; +37 K) with graphite, against 86 K. Temperatures outside 50 to 650 °C count as those ends, and without graphite 9 of the 15 precursors didn't decompose below 650 °C. Most of the processes that grew the metal burn the ligands of Ru, Rh or Ir, and none confirms the model's growth from a chloride, or of a silicide or an aluminide.", "The model also missed our pass mark on published processes for Co, Cu, Ni, Pt, W and four nitrides, with no silicide or aluminide among them. They were listed beforehand, but the model was then changed after runs on closely related cycles, and a few weren't calculated. In rev-vdW-DF2 it grew the metal in 13 of 15 that did (7 if every adsorbate crowds every other, and 4 in RPBE), though two of those were only a Cu precursor's own decomposition. The count stayed at 13 until more of nitrogen's steps were added, which made it 14, but that came after these results had been seen, so the gain is no test. It grew the metal in just 2 of 12 more that had been set aside as poorer tests. It grew a conducting nitride in 2 of 10 that did, and only from 450 °C. Of 28 that gave an oxide, another nitride or nothing, it wrongly grew the conductor in 11 (4 with that crowding), and nothing in 14. With O₂ or O₃ as the only co-reactant, all 12 processes of Co, Cu, Ni and W really gave oxides, but it gave the metal in 7. It was off by a mean 122 K (23% of the absolute temperature; +89 K with its sign) in 11 lowest reported temperatures of growth, most of all on the nitrides, against 79 K for guessing their median. In 11 temperatures of decomposition, many only bounds and none on Cu or Ni, it was off by 264 K (51%; +264 K), or 135 K (26%; +84 K) with graphite, against 66 K. Those figures count as 650 °C the 2 that didn't grow below that, and the 7 that didn't decompose (1 with graphite).", "Against the tabulated enthalpies of 26 whole reactions of 12 precursors (halides, carbonyls and RuO₄), for each molecule of precursor, the mean absolute error was 1.57 eV (47% of the mean size) in rev-vdW-DF2, 1.59 (47%) in r²SCAN+rVV10, 1.94 (57%) in optB88-vdW and 1.76 (52%) in RPBE. Every one was too far uphill in every method, so the methods' spread doesn't show this error. VASP repeated three of them in all but RPBE, and was a further 0.05 to 0.36 eV uphill (2% to 13% of the error). In rev-vdW-DF2, 93 differences between them of over 0.3 eV (5.1 on average) were 15% off, and 95% had the right sign. So rev-vdW-DF2 missed our pass mark (0.5 eV and 15%). For 3 that burn two precursors' ligands, the mean absolute error was 5.53 eV (8.9% of the mean size) in rev-vdW-DF2, 4.46 (7.1%) in r²SCAN+rVV10, 5.67 (9.1%) in optB88-vdW and 4.88 (7.8%) in RPBE. So rev-vdW-DF2 missed our pass mark (the same).", "Against 15 barriers of small molecules on Ru, Rh, Ir and NiAl, derived from measurements (three are those of functionals that match molecular beams, one of them RPBE), the mean absolute error was 0.41 eV (46% of the mean size) in rev-vdW-DF2, 0.50 (55%) in r²SCAN+rVV10, 0.35 (39%) in optB88-vdW and 0.16 (18%) in RPBE. On average rev-vdW-DF2 put the 7 from the gas 0.56 eV (77%) too low, the 5 splittings on the surface 0.29 eV (31%) too low and the 3 recombinations 0.28 eV (22%) too high. In rev-vdW-DF2, 29 differences between them of over 0.2 eV (0.87 on average) were 58% off, and 86% had the right sign. So rev-vdW-DF2 missed our pass mark (0.2 eV and 25%, with differences under 50% off and 85% right in sign). RPBE met it. Trends between faces are barely tested. No measured case had a halogen, a precursor or a large ligand, or was on Mo or a silicide.", "Against 9 binding energies of H, O and small molecules on Ru, Rh and Ir, derived from measurements, the mean absolute error was 0.33 eV (29% of the mean size) in rev-vdW-DF2, 0.49 (43%) in r²SCAN+rVV10, 0.33 (29%) in optB88-vdW and 0.29 (25%) in RPBE. In rev-vdW-DF2, all of them were too strong. RPBE's error is mostly that of NH₃ and two alkanes, which it binds too weakly or not at all. In rev-vdW-DF2, 7 differences between them of over 0.2 eV (0.61 on average) were 25% off, and 100% had the right sign. So rev-vdW-DF2 missed our pass mark (0.2 eV and 25%, with differences under 50% off and 85% right in sign). Trends between faces are barely tested. No measured case had a halogen, a precursor or a large ligand, or was on Mo or a compound."], "this_network": {"fragments": 74, "steps": {"with a saddle": 97, "with no saddle on their lowest proposed path": 2, "with an estimated top": 3, "dropped, since a fragment of theirs falls apart by itself": 2, "left out for want of a value": 1}, "layers": 14, "left_out": ["SiCl* + H* → HCl* + Si*"]}, "how_steps_are_given": "Each functional's list is the reaction energy and the barrier (electronic, in eV), and log10 of the rate constant per second at 200, 300 and 400 °C. All are for the bare face, and count from reactants that lie apart, so crowding changes them. A rate is the constant times each reactant's coverage, and a landing's is for one site at its dose's pressure. The bonds and the prefactor are rev-vdW-DF2's, and the prefactor goes with the electronic barrier at 300 °C. The lists of fastest steps rank only scissions, chosen transfers and desorption, and not additions or most other reverse steps, which may be faster.", "cycle": {"simulation": "rev-vdW-DF2's at 400 °C", "outcome": "no growth of HfSi, with solid SiC favoured", "route": "A closed route for one unit of film, which doesn't run at any useful rate. It's pieced together from the commonest steps in any of that simulation's cycles, with a preference for taking up a co-reactant and for ordinary by-products.", "net": {"reaction": "HfCpCl3(g) + SiH4(g) → HfSi(s) + CpH(g) + 3 HCl(g)", "electronic energy, and free energy at 200, 300 and 400 °C with each gas at 1 bar, in eV": {"rev-vdW-DF2": [3.74, 2.54, 2.3, 2.05], "r²SCAN+rVV10": [4.02, 2.82, 2.57, 2.33], "optB88-vdW": [4.15, 2.96, 2.71, 2.46], "RPBE": [3.67, 2.48, 2.23, 1.98]}, "agreement": "The functionals agree on the sign at 300 °C, where they differ by up to 0.48 eV, or 20% of its mean size."}, "doses": [{"dose": "HfCpCl3", "sum": "HfCpCl3(g) + 2 CHCHC* + Si* → HfSi(s) + CpH(g) + 3 HCl(g) + 3 C2*", "steps": [{"step": "HfCpCl3(g) → HfCpCl3*", "rev-vdW-DF2": [-2.38, 0.0, 3.6, 3.6, 3.6], "r²SCAN+rVV10": [-2.48, 0.0, 3.6, 3.6, 3.6], "optB88-vdW": [-2.4, 0.0, 3.6, 3.6, 3.6], "RPBE": [-0.47, 0.0, 1.7, 1.1, 0.7]}, {"step": "HfCpCl3* → HfCpCl2* + Cl*", "rev-vdW-DF2": [-0.31, 0.38, 8.9, 9.5, 10.0], "r²SCAN+rVV10": [-0.36, 0.45, 8.1, 8.9, 9.5], "optB88-vdW": [-0.34, 0.41, 8.5, 9.2, 9.7], "RPBE": [-0.62, 0.53, 7.2, 8.2, 8.8], "bonds_at_the_saddle": "Hf–Cl 3.20 Å", "log10_prefactor": 12.8}, {"step": "HfCpCl2* → HfCpCl* + Cl*", "rev-vdW-DF2": [0.42, 0.61, 6.3, 7.4, 8.2], "r²SCAN+rVV10": [0.49, 0.71, 5.2, 6.5, 7.4], "optB88-vdW": [0.45, 0.66, 5.8, 7.0, 7.8], "RPBE": [0.38, 0.76, 4.7, 6.0, 7.0], "bonds_at_the_saddle": "Hf–Cl 3.57 Å", "log10_prefactor": 12.7}, {"step": "HfCpCl* → Hf(Cp)* + Cl*", "rev-vdW-DF2": [0.94, 1.25, 0.0, 2.3, 4.0], "r²SCAN+rVV10": [1.08, 1.39, -1.5, 1.1, 2.9], "optB88-vdW": [0.91, 1.23, 0.3, 2.5, 4.2], "RPBE": [0.8, 1.1, 1.5, 3.6, 5.1], "bonds_at_the_saddle": "Hf–Cl 3.47 Å", "log10_prefactor": 13.3}, {"step": "Hf(Cp)* → Hf* + (Cp)*", "rev-vdW-DF2": [1.49, 2.06, -8.5, -4.7, -2.0], "r²SCAN+rVV10": [1.83, 2.36, -11.7, -7.4, -4.3], "optB88-vdW": [1.45, 1.99, -7.7, -4.1, -1.5], "RPBE": [1.68, 2.19, -9.9, -5.8, -3.0], "bonds_at_the_saddle": "Hf–C 3.37 Å", "log10_prefactor": 13.4}, {"step": "CHCHC* → CHC* + CH*", "times": "2", "rev-vdW-DF2": [0.7, 1.68, -3.4, -0.3, 1.8], "r²SCAN+rVV10": [0.64, 1.76, -4.2, -1.1, 1.2], "optB88-vdW": [0.69, 1.66, -3.2, -0.2, 1.9], "RPBE": [0.67, 1.62, -2.7, 0.2, 2.2], "bonds_at_the_saddle": "C–C 2.09 Å", "log10_prefactor": 14.4}, {"step": "CHC* → C2* + H*", "times": "2", "rev-vdW-DF2": [0.2, 1.01, 3.7, 5.4, 6.6], "r²SCAN+rVV10": [0.22, 1.11, 2.7, 4.5, 5.9], "optB88-vdW": [0.2, 1.0, 3.8, 5.5, 6.7], "RPBE": [0.35, 1.17, 2.1, 4.0, 5.4], "bonds_at_the_saddle": "C–H 1.87 Å", "log10_prefactor": 14.3}, {"step": "CH* → C* + H*", "times": "2", "rev-vdW-DF2": [0.78, 1.69, -3.8, -0.9, 1.2], "r²SCAN+rVV10": [0.95, 1.84, -5.4, -2.1, 0.1], "optB88-vdW": [0.75, 1.73, -4.2, -1.2, 0.9], "RPBE": [1.01, 1.78, -4.7, -1.6, 0.6], "bonds_at_the_saddle": "C–H 1.79 Å", "log10_prefactor": 14.0}, {"step": "(Cp)* + H* → CpH*", "rev-vdW-DF2": [0.66, 1.05, 1.0, 3.0, 4.5], "r²SCAN+rVV10": [0.66, 1.11, 0.4, 2.6, 4.1], "optB88-vdW": [0.71, 1.07, 0.8, 2.9, 4.3], "RPBE": [0.77, 1.0, 1.6, 3.5, 4.9], "bonds_at_the_saddle": "C–H 1.13 Å", "log10_prefactor": 12.3}, {"step": "CpH* → CpH(g)", "rev-vdW-DF2": [1.17, 1.17, 5.9, 7.9, 9.4], "r²SCAN+rVV10": [1.24, 1.24, 5.1, 7.3, 8.8], "optB88-vdW": [1.12, 1.12, 6.3, 8.3, 9.7], "RPBE": [-0.08, 0.0, 13.0, 13.1, 13.1], "log10_prefactor": 18.2}, {"step": "Cl* + H* → HCl(g)", "times": "3", "note": "No minimum was found for HCl*, whose pieces stand for it.", "rev-vdW-DF2": [1.99, 1.99, -5.9, -2.2, 0.3], "r²SCAN+rVV10": [2.1, 2.1, -7.0, -3.1, -0.4], "optB88-vdW": [2.07, 2.07, -6.7, -2.9, -0.2], "RPBE": [1.53, 1.53, -0.9, 1.9, 3.8], "log10_prefactor": 15.3}, {"step": "2 C* → C2*", "rev-vdW-DF2": [-0.84, 0.83, 4.7, 6.2, 7.3], "r²SCAN+rVV10": [-1.08, 0.84, 4.5, 6.1, 7.2], "optB88-vdW": [-0.7, 0.85, 4.5, 6.1, 7.1], "RPBE": [-1.08, 0.67, 6.4, 7.6, 8.4], "bonds_at_the_saddle": "C–C 2.42 Å", "log10_prefactor": 13.5}, {"step": "Hf* → Hf(s)", "reaction_energy_eV": {"rev-vdW-DF2": -1.46, "r²SCAN+rVV10": -1.71, "optB88-vdW": -1.49, "RPBE": -1.51}}, {"step": "Hf(s) + Si* → HfSi(s)", "reaction_energy_eV": {"rev-vdW-DF2": -1.74, "r²SCAN+rVV10": -1.95, "optB88-vdW": -1.7, "RPBE": -1.73}}]}, {"dose": "SiH4", "sum": "SiH4(g) + 3 C2* → 2 CHCHC* + Si*", "steps": [{"step": "SiH4(g) → SiH4*", "rev-vdW-DF2": [-1.21, 0.0, 5.2, 5.1, 5.1], "r²SCAN+rVV10": [-1.31, 0.0, 5.2, 5.1, 5.1], "optB88-vdW": [-1.14, 0.0, 5.2, 5.1, 5.1], "RPBE": [-0.58, 0.0, 5.2, 5.1, 5.1]}, {"step": "C2* → 2 C*", "rev-vdW-DF2": [0.84, 1.67, -3.7, -0.7, 1.4], "r²SCAN+rVV10": [1.08, 1.93, -6.5, -3.0, -0.6], "optB88-vdW": [0.7, 1.54, -2.4, 0.4, 2.3], "RPBE": [1.08, 1.75, -4.7, -1.5, 0.8], "bonds_at_the_saddle": "C–C 2.42 Å", "log10_prefactor": 13.9}, {"step": "SiH4* → SiH3* + H*", "rev-vdW-DF2": [-0.03, 0.19, 11.7, 11.9, 12.2], "r²SCAN+rVV10": [-0.05, 0.22, 11.4, 11.7, 12.0], "optB88-vdW": [0.04, 0.22, 11.4, 11.8, 12.0], "RPBE": [0.07, 0.23, 11.3, 11.7, 11.9], "bonds_at_the_saddle": "Si–H 1.89 Å", "log10_prefactor": 13.7}, {"step": "SiH3* → SiH2* + H*", "rev-vdW-DF2": [0.03, 0.23, 11.2, 11.6, 11.8], "r²SCAN+rVV10": [0.08, 0.27, 10.9, 11.3, 11.6], "optB88-vdW": [0.03, 0.26, 10.9, 11.3, 11.6], "RPBE": [0.07, 0.25, 11.0, 11.4, 11.6], "bonds_at_the_saddle": "Si–H 1.98 Å", "log10_prefactor": 13.6}, {"step": "SiH2* → SiH* + H*", "rev-vdW-DF2": [0.29, 0.57, 7.9, 8.9, 9.6], "r²SCAN+rVV10": [0.37, 0.62, 7.4, 8.5, 9.2], "optB88-vdW": [0.31, 0.6, 7.6, 8.6, 9.3], "RPBE": [0.38, 0.58, 7.8, 8.8, 9.5], "bonds_at_the_saddle": "Si–H 2.15 Å", "log10_prefactor": 13.9}, {"step": "SiH* → Si* + H*", "rev-vdW-DF2": [-0.11, 0.29, 10.8, 11.2, 11.5], "r²SCAN+rVV10": [-0.16, 0.29, 10.7, 11.1, 11.5], "optB88-vdW": [-0.02, 0.39, 9.7, 10.3, 10.8], "RPBE": [-0.07, 0.35, 10.1, 10.7, 11.1], "bonds_at_the_saddle": "Si–H 1.92 Å", "log10_prefactor": 13.7}, {"step": "C2* + H* → CHC*", "times": "2", "rev-vdW-DF2": [-0.2, 0.82, 4.8, 6.3, 7.4], "r²SCAN+rVV10": [-0.22, 0.89, 4.1, 5.7, 6.9], "optB88-vdW": [-0.2, 0.8, 5.0, 6.5, 7.5], "RPBE": [-0.35, 0.82, 4.8, 6.3, 7.4], "bonds_at_the_saddle": "C–H 1.87 Å", "log10_prefactor": 13.5}, {"step": "C* + H* → CH*", "times": "2", "rev-vdW-DF2": [-0.78, 0.92, 3.6, 5.3, 6.5], "r²SCAN+rVV10": [-0.95, 0.89, 3.9, 5.5, 6.6], "optB88-vdW": [-0.75, 0.98, 3.0, 4.8, 6.0], "RPBE": [-1.01, 0.77, 5.2, 6.6, 7.6], "bonds_at_the_saddle": "C–H 1.79 Å", "log10_prefactor": 13.3}, {"step": "CHC* + CH* → CHCHC*", "times": "2", "rev-vdW-DF2": [-0.7, 0.97, 2.8, 4.6, 5.9], "r²SCAN+rVV10": [-0.64, 1.12, 1.2, 3.3, 4.8], "optB88-vdW": [-0.69, 0.97, 2.8, 4.6, 5.9], "RPBE": [-0.67, 0.95, 3.0, 4.8, 6.1], "bonds_at_the_saddle": "C–C 2.09 Å", "log10_prefactor": 13.2}]}]}, "competing_reactions": {"fastest_steps_of_each_reactant_and_ligand": {"HfCpCl3*": [{"step": "HfCpCl3* → HfCpCl2* + Cl*", "values": "as above"}, {"step": "HfCpCl3* → HfCl3* + (Cp)*", "note": "Its top is the highest of several saddles.", "rev-vdW-DF2": [-0.05, 0.75, 6.0, 7.3, 8.2], "r²SCAN+rVV10": [-0.01, 0.83, 5.1, 6.6, 7.6], "optB88-vdW": [-0.06, 0.71, 6.4, 7.6, 8.5], "RPBE": [-0.31, 0.82, 5.2, 6.6, 7.6], "bonds_at_the_saddle": "Hf–C 3.24 Å", "log10_prefactor": 13.8}, {"step": "HfCpCl3* → Hf(cyclo[CCHCHCHCH])Cl3* + H*", "rev-vdW-DF2": [0.04, 0.96, 4.8, 6.3, 7.3], "r²SCAN+rVV10": [0.12, 0.91, 5.2, 6.6, 7.6], "optB88-vdW": [0.15, 0.95, 4.8, 6.3, 7.3], "RPBE": [0.54, 0.89, 5.5, 6.8, 7.8], "bonds_at_the_saddle": "C–H 1.59 Å", "log10_prefactor": 14.7}, {"step": "HfCpCl3* → HfCpCl3(g)", "rev-vdW-DF2": [2.38, 2.38, -5.5, -1.2, 1.7], "r²SCAN+rVV10": [2.48, 2.48, -6.5, -2.1, 0.9], "optB88-vdW": [2.4, 2.4, -5.7, -1.4, 1.5], "RPBE": [0.47, 0.47, 13.0, 13.1, 13.1], "log10_prefactor": 19.7}], "SiH4*": [{"step": "SiH4* → SiH3* + H*", "values": "as above"}, {"step": "SiH4* → SiH4(g)", "rev-vdW-DF2": [1.21, 1.21, 3.8, 5.9, 7.4], "r²SCAN+rVV10": [1.31, 1.31, 2.8, 5.1, 6.7], "optB88-vdW": [1.14, 1.14, 4.6, 6.6, 8.0], "RPBE": [0.58, 0.58, 10.5, 11.5, 12.1], "log10_prefactor": 16.6}, {"step": "SiH4* + Cl* → SiH3* + Cl* + H*", "note": "Its top isn't a converged saddle, but is held where a learned potential's was. No minimum was found for HCl*, whose pieces stand for it.", "rev-vdW-DF2": [-0.03, 1.96, -6.7, -3.2, -0.7], "r²SCAN+rVV10": [-0.05, 2.1, -8.3, -4.4, -1.7], "optB88-vdW": [0.04, 2.04, -7.6, -3.9, -1.3], "RPBE": [0.07, 2.02, -7.5, -3.8, -1.2], "log10_prefactor": 14.0}], "(Cp)*": [{"step": "(Cp)* → cyclo[CCHCHCHCH]* + H*", "rev-vdW-DF2": [0.02, 1.38, -0.3, 1.9, 3.5], "r²SCAN+rVV10": [-0.01, 1.49, -1.5, 0.9, 2.7], "optB88-vdW": [0.13, 1.5, -1.7, 0.8, 2.6], "RPBE": [0.35, 1.67, -3.5, -0.7, 1.3], "bonds_at_the_saddle": "C–H 1.59 Å", "log10_prefactor": 14.0}]}, "the_precursor_alone": {"about": "One dose and purge of the precursor on the clean face at 400 °C, in rev-vdW-DF2's simulation.", "gases_given_off_less_taken_up_per_nm2": {"HfCpCl3(g)": -3.5, "HfCl4(g)": 2.7, "H2(g)": 2.3, "C2H2(g)": 0.12}, "left_on_each_nm2": {"CHCHCHC*": 1.5, "Hf(cyclo[CCHCHCHCH])*": 0.89, "cyclo[CCHCHCHCH]*": 0.82, "CHCHC*": 0.75, "C2*": 0.28, "Si*": 0.06}, "one_of_its_routes": "HfCpCl3(g) → 3/4 HfCl4(g) + 1/4 Hf(cyclo[CCHCHCHCH])* + 3/4 cyclo[CCHCHCHCH]* + 1/2 H2(g)", "steps": [{"step": "HfCpCl3(g) → HfCpCl3*", "values": "as above"}, {"step": "HfCpCl3* → HfCpCl2* + Cl*", "times": "1/4", "values": "as above"}, {"step": "HfCpCl3* → Hf(cyclo[CCHCHCHCH])Cl3* + H*", "times": "3/4", "values": "as above"}, {"step": "Hf(cyclo[CCHCHCHCH])Cl3* → HfCl3* + cyclo[CCHCHCHCH]*", "times": "3/4", "rev-vdW-DF2": [-0.07, 0.32, 9.3, 9.9, 10.3], "r²SCAN+rVV10": [-0.15, 0.34, 9.1, 9.7, 10.2], "optB88-vdW": [-0.08, 0.28, 9.7, 10.2, 10.6], "RPBE": [-0.49, 0.08, 11.8, 12.0, 12.1], "bonds_at_the_saddle": "Hf–C 3.92 Å", "log10_prefactor": 12.7}, {"step": "HfCpCl2* → HfCpCl* + Cl*", "times": "1/4", "values": "as above"}, {"step": "HfCpCl* → Hf(Cp)* + Cl*", "times": "1/4", "values": "as above"}, {"step": "Hf(Cp)* → Hf(cyclo[CCHCHCHCH])* + H*", "times": "1/4", "rev-vdW-DF2": [0.33, 0.95, 3.8, 5.4, 6.4], "r²SCAN+rVV10": [0.35, 1.0, 3.3, 4.9, 6.1], "optB88-vdW": [0.44, 1.0, 3.3, 4.9, 6.0], "RPBE": [0.77, 1.07, 2.6, 4.3, 5.5], "bonds_at_the_saddle": "C–H 1.63 Å", "log10_prefactor": 13.7}, {"step": "HfCl3* + Cl* → HfCl4*", "times": "3/4", "rev-vdW-DF2": [-0.08, 0.32, 8.3, 8.9, 9.3], "r²SCAN+rVV10": [-0.07, 0.35, 7.9, 8.5, 9.0], "optB88-vdW": [-0.05, 0.33, 8.2, 8.8, 9.2], "RPBE": [0.21, 0.66, 4.7, 5.9, 6.7], "bonds_at_the_saddle": "Hf–Cl 3.12 Å", "log10_prefactor": 11.6}, {"step": "HfCl4* → HfCl4(g)", "times": "3/4", "rev-vdW-DF2": [2.69, 2.69, -10.3, -5.5, -2.2], "r²SCAN+rVV10": [2.87, 2.87, -12.2, -7.1, -3.5], "optB88-vdW": [2.71, 2.71, -10.5, -5.6, -2.3], "RPBE": [1.09, 1.09, 6.8, 8.6, 9.8], "log10_prefactor": 18.2}, {"step": "2 H* → H2*", "times": "1/2", "rev-vdW-DF2": [0.09, 0.67, 6.5, 7.7, 8.6], "r²SCAN+rVV10": [0.1, 0.71, 6.1, 7.4, 8.3], "optB88-vdW": [0.05, 0.66, 6.6, 7.8, 8.6], "RPBE": [-0.03, 0.62, 7.1, 8.2, 9.0], "bonds_at_the_saddle": "H–H 1.29 Å", "log10_prefactor": 13.6}, {"step": "H2* → H2(g)", "times": "1/2", "rev-vdW-DF2": [0.38, 0.38, 11.0, 11.6, 11.9], "r²SCAN+rVV10": [0.44, 0.44, 10.4, 11.1, 11.5], "optB88-vdW": [0.37, 0.37, 11.2, 11.7, 12.1], "RPBE": [0.18, 0.18, 13.0, 13.1, 13.1], "log10_prefactor": 14.9}]}, "by_thermodynamics": {"about": "Each reactant's most favourable overall reaction by itself or with the film, whatever its rate, among the calculated solids and this network's gases, by rev-vdW-DF2's free energy at 300 °C.", "HfCpCl3": {"reaction": "19/2 HfSi(s) + HfCpCl3(g) → 19/4 HfSi2(s) + 5 HfC(s) + 3/4 HfCl4(g) + 5/2 H2(g)", "electronic energy, and free energy at 200, 300 and 400 °C with each gas at 1 bar, in eV": {"rev-vdW-DF2": [-2.55, -4.45, -4.69, -4.94], "r²SCAN+rVV10": [-2.23, -4.13, -4.37, -4.62], "optB88-vdW": [-2.9, -4.8, -5.04, -5.3], "RPBE": [-0.6, -2.5, -2.74, -3.0]}, "agreement": "The functionals agree on the sign at 300 °C, where they differ by up to 2.30 eV, or 55% of its mean size."}, "SiH4": {"reaction": "HfSi(s) + SiH4(g) → HfSi2(s) + 2 H2(g)", "electronic energy, and free energy at 200, 300 and 400 °C with each gas at 1 bar, in eV": {"rev-vdW-DF2": [-0.3, -0.83, -0.92, -1.03], "r²SCAN+rVV10": [-0.18, -0.71, -0.81, -0.91], "optB88-vdW": [-0.16, -0.69, -0.79, -0.89], "RPBE": [-0.02, -0.55, -0.64, -0.74]}, "agreement": "The functionals agree on the sign at 300 °C, where they differ by up to 0.28 eV, or 35% of its mean size."}}, "decomposition_in_the_gas": {"method": "Single points in Gaussian bases in our DFT code, on PBE0-D3(BJ) structures, for the single steps that a search with the learned potential OrbMol-v2 found likeliest. Saddles have transition-state theory's rates, and bonds that break without one a ceiling, from rejoining at every collision. The rates are for 10 Pa of the vapour in 100 Pa of N2, and are forward ones alone, so less is lost where the products rejoin. Surfaces, chains and routes of several steps aren't counted, and can be far faster. Against 5 measured rates of silanes' and aluminium alkyls' eliminations at high pressure, the rates were off by a mean factor of 18.1 in ωB97M-V, 19.8 in PBE0-D3(BJ) and 86.0 in r²SCAN-D4. As free-energy barriers, in ωB97M-V, 8 differences between them of over 0.2 eV (0.68 on average) were 29% off, and 100% had the right sign. So ωB97M-V missed our pass mark (tenfold, with differences under 50% off and 85% right in sign). No transition metal's rate was checked, nor the slowing at low pressure. These rates aren't in the simulation.", "HfCpCl3": {"fastest_at_400_°C": "HfCpCl3 → HfCl3 + Cp", "log10 of a ceiling on the calculated channels' forward rate per second at 200, 300 and 400 °C": {"ωB97M-V": [-28.7, -20.4, -14.6], "PBE0-D3(BJ)": [-27.5, -19.4, -13.7], "r²SCAN-D4": [-26.0, -18.2, -12.7], "ωB97M(2)": [-30.4, -21.8, -15.7], "CCSD(T)": [-29.0, -20.6, -14.7]}}, "SiH4": {"fastest_at_400_°C": "SiH4 → SiH2 + H2", "doubts": ["This molecule is one of the check's. At 837 °C and high pressure, ωB97M-V's rate for single molecules is 7.4 times too slow."], "log10 of the calculated channels' forward rate per second at 200, 300 and 400 °C": {"ωB97M-V": [-13.9, -9.4, -6.3], "PBE0-D3(BJ)": [-14.8, -10.2, -6.9], "r²SCAN-D4": [-15.2, -10.5, -7.2], "ωB97M(2)": [-14.9, -10.2, -7.0], "CCSD(T)": [-14.4, -9.8, -6.7]}}}}, "simulated_growth": {"about": "Simulated every 25 °C. Growth is the metal's atoms a nm² in the last cycle, and counts from 0.15. It's unlimited, as in chemical vapour deposition, if it's over 30 or if a dose of the precursor by itself still deposits over a quarter as much after 200 to 1,900 s of it, on the shared steps, which lack any traps or routes that this cycle's add. That deposit may then still be changing, by tenfold or more. What one reactant deposits otherwise is named at about that share, and etching is a net loss of the metal. Such rates assume an endless supply of gas. Self-limited growth needn't be saturated, since the cycle may clear the residues that stop a reactant by itself. A window is where growth is self-limited, the metal's share of the deposit is within 9 at.% of the film's, the precursor doesn't go on depositing with its residues, and no foreign solid is named. One is named only if it's favoured at the end of every dose (in unlimited growth, of the precursor's), among the elements and the incomplete set of compounds, nearly all binary, that were calculated. The face also has to hold over one atom a nm² of each of its foreign elements, even if only in whole ligands, so a solid may be favoured within a window too. Of several, the one that gains most for each of its atoms is named, though another may be more stable. All four functionals put every checked deposition from a halide, a carbonyl or RuO4 too far uphill, by about half of its enthalpy's mean size, so a lack of growth, or etching, may be false even where they agree.", "doubt": "The precursor's carbon has no sink in the model's main runs, so any that stays shuts the face, and limits the growth by assumption. A lack of deposition by the precursor alone, or a window's upper end, is therefore no sign that it's stable. In the other limit, if its carbon can also become graphite with no barrier, which may be too easy, the precursor alone first goes on depositing at 575 °C in rev-vdW-DF2. Only bare C atoms and chains become graphite, so any other fragments can jam the face, and delay that by over 100 K.", "rev-vdW-DF2": {"outcomes": {"50 °C": "no growth of HfSi", "75 to 650 °C": "no growth of HfSi, with solid SiC favoured"}, "°C": [100, 150, 200, 250, 300, 350, 400], "Hf in a cycle": [0, 0, 0, 0, 0, 0, 0], "Si in a cycle": [0, 0, 0, 0, 0, 0, 0], "Hf from the precursor alone, with no sink for its carbon": [0, 0, 0, 0, 0, 0, 0], "Hf from the precursor alone, if its residues can form solids, and its carbon graphite, with no barrier": [0, 0, 0, 0, 0, 0, 0], "still_changing_in_the_last_cycle": "550 to 575 °C", "C left in broken ligands by its first dose": [4.7, 5.9, 7.2, 7.6, 9.2, 14, 18], "at_400_°C_where_the_cycles_give_no_growth": {"left_on_each_nm2": {"Si*": 15, "C2*": 5.2, "Hf(cyclo[CCHCHCHCH])*": 1.0}, "most_limiting_step": "The face is still slowly filling with C, of which the doses remove less than they bring."}}, "r²SCAN+rVV10": {"outcomes": {"50 to 75 °C": "no growth of HfSi", "100 to 650 °C": "no growth of HfSi, with solid SiC favoured"}, "°C": [100, 150, 200, 250, 300, 350, 400], "Hf in a cycle": [0, 0, 0, 0, 0, 0, 0], "Si in a cycle": [0, 0, 0, 0, 0, 0, 0], "Hf from the precursor alone, with no sink for its carbon": [0, 0, 0, 0, 0, 0, 0], "Hf from the precursor alone, if its residues can form solids, and its carbon graphite, with no barrier": [0, 0, 0, 0, 0, 0, 0], "still_changing_in_the_last_cycle": "625 to 650 °C", "C left in broken ligands by its first dose": [4.6, 4.8, 6.2, 7.2, 7.4, 8.2, 12], "at_400_°C_where_the_cycles_give_no_growth": {"left_on_each_nm2": {"Si*": 15, "C2*": 4.6, "Hf(cyclo[CCHCHCHCH])*": 0.9, "CHCHC*": 0.53}, "most_limiting_step": "Hf(Cp)* → Hf* + (Cp)*, in the dose and purge of SiH4. Its barrier on the bare face is 2.36 eV. Made ten times faster both ways, it raises the growth a few cycles later from 8.8e-08 to 5.8e-07, the most of 28 tried that pile up no residue. Over the last 20 of 200 more cycles the mean growth is 2.1e-07 with that haste, and 5.1e-08 without. It makes a bare adatom, which real growth may not need."}}, "optB88-vdW": {"outcomes": {"50 °C": "no growth of HfSi", "75 to 650 °C": "no growth of HfSi, with solid SiC favoured"}, "°C": [100, 150, 200, 250, 300, 350, 400], "Hf in a cycle": [0, 0, 0, 0, 0, 0, 0], "Si in a cycle": [0, 0, 0, 0, 0, 0, 0], "Hf from the precursor alone, with no sink for its carbon": [0, 0, 0, 0, 0, 0, 0], "Hf from the precursor alone, if its residues can form solids, and its carbon graphite, with no barrier": [0, 0, 0, 0, 0, 0, 0], "C left in broken ligands by its first dose": [4.6, 5.3, 7.1, 7.3, 7.7, 9.8, 16], "at_400_°C_where_the_cycles_give_no_growth": {"left_on_each_nm2": {"Si*": 15, "C2*": 5.0, "Hf(cyclo[CCHCHCHCH])*": 1.0}, "most_limiting_step": "The face is still slowly filling with C, of which the doses remove less than they bring."}}, "RPBE": {"outcomes": {"50 to 200 °C": "no growth of HfSi", "225 to 650 °C": "no growth of HfSi, with solid SiC favoured"}, "°C": [100, 150, 200, 250, 300, 350, 400], "Hf in a cycle": [0, 0, 0, 0, 0, 0, 0], "Si in a cycle": [0, 0, 0, 0, 0, 0, 0], "Hf from the precursor alone, with no sink for its carbon": [0, 0, 0, 0, 0, 0, 0], "Hf from the precursor alone, if its residues can form solids, and its carbon graphite, with no barrier": [0, 0, 0, 0, 0, 0, 0], "C left in broken ligands by its first dose": [0, 0, 0, 0, 0.0069, 0.025, 0.041], "at_400_°C_where_the_cycles_give_no_growth": {"left_on_each_nm2": {"Si*": 15, "C2*": 0.87}, "most_limiting_step": "None was confirmed. Making HfCl* → Hf* + Cl* ten times faster both ways raises the growth a few cycles later from 0.0011 to 0.0034, the most of 2 tried that pile up no residue, but that gain fades. Over the last 20 of 200 more cycles the mean growth is 0.00057 with that haste, and 0.00059 without. No other step was followed so long."}}, "rev-vdW-DF2, if every adsorbate crowds every other": {"50 to 125 °C": "no growth of HfSi", "150 to 175 °C": "no growth of HfSi, with solid SiC favoured", "200 to 275 °C": "no growth of HfSi, with solid C favoured", "300 °C": "no growth of HfSi, with solid SiC favoured", "325 to 525 °C": "no growth of HfSi, with solid C favoured", "550 to 650 °C": "no growth of HfSi"}, "rev-vdW-DF2, if a metal atom can join or leave the film with one halogen, as at a kink": {"50 °C": "no growth of HfSi", "75 to 650 °C": "no growth of HfSi, with solid SiC favoured"}}, "one_simulated_cycle": {"about": "Cycle 100 of rev-vdW-DF2's simulation at 400 °C, on each nm². Only the largest amounts are given.", "doses": [{"dose": "HfCpCl3", "gases_given_off_less_taken_up": {}, "left_after_its_purge": {"Si*": 15, "C2*": 5.2, "Hf(cyclo[CCHCHCHCH])*": 1.0}, "change_in_solids": {}}, {"dose": "SiH4", "gases_given_off_less_taken_up": {}, "left_after_its_purge": {"Si*": 15, "C2*": 5.2, "Hf(cyclo[CCHCHCHCH])*": 1.0}, "change_in_solids": {}}]}, "simulated_window_up_to_400_°C": {"rev-vdW-DF2": "none", "r²SCAN+rVV10": "none", "optB88-vdW": "none", "RPBE": "none", "agreement": "No functional has one.", "rev-vdW-DF2, if every adsorbate crowds every other": "none", "rev-vdW-DF2, if the steps whose tops weren't found have no barrier": "none", "rev-vdW-DF2, if a metal atom can join or leave the film with one halogen, as at a kink": "none"}}